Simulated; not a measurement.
{"formula": "Sc8Ge3AsTe4", "space_group": "R-3m", "property": "plasma frequency and Fermi velocity", "method": {"name": "r²SCAN", "program": "The DFT code and BoltzTraP2 26.3.1", "known_error": "In our tests on 28 metals, its plasma frequencies missed the measured ones by 13% in the median and were mostly too high, most of all in the magnets Fe and FeSn, at 1.7 and 2.6 times the measured."}, "notes": ["BoltzTraP2 interpolated the bands from 65 irreducible k-points. The sums over the Fermi surface are at 300 K, without spin–orbit coupling. The plasma frequency is Drude's, unscreened. All electrons are taken to have one mean free path λ, which isn't calculated. Correlations that make electrons heavier are left out."], "structure": {"cell": {"a": 8.018, "c": 20.045}, "sites": [["Sc", "6c", 0, 0, 0.2393], ["Sc", "18h", 0.1651, 0.8349, 0.0947], ["Ge", "9d", 0.5, 0, 0.5], ["As", "3b", 0, 0, 0.5], ["Te", "3a", 0, 0, 0], ["Te", "9e", 0.5, 0, 0]], "relaxed_in": "r²SCAN", "starting_structure": "a calculated one from the Alexandria database"}, "values": {"plasma_frequency_eV": 2.69, "rms_fermi_velocity_1e5_m_per_s": 5.66, "resistivity_times_mean_free_path_1e-16_ohm_m2": 38.9, "lowest_plasma_frequency_eV": 2.45, "highest_plasma_frequency_eV": 2.81, "resistivity_times_mean_free_path_along_best_axis_1e-16_ohm_m2": 36.4, "resistivity_times_mean_free_path_along_worst_axis_1e-16_ohm_m2": 45.1}, "ground_state": {"method": "r²SCAN", "program": "dft", "energy_above_hull_meV_per_atom": 11, "magnetic_order": "none"}, "notes_on_the_results": {"notes": ["The plasma frequency is 2.81 eV in the ab plane and 2.45 along c, with a root mean square of 2.69. On their own k-mesh, these sums have 0.20 states per eV and atom at the Fermi level.", "The resistivity times λ is 36.4 × 10⁻¹⁶ Ω m² in the ab plane and 45.1 along c, with a harmonic mean of 38.9."]}, "run_times": {"this_property": ["r²SCAN single point with band energies, 3 runs (16 atoms, 5×5×5 k-mesh): from 10 s (bands at 32 k-points) to 28 s (bands at 320 k-points) on 16 vCPUs (AMD EPYC), summing to 51 s.", "BoltzTraP2, band interpolation and Boltzmann transport, 2 runs (16 atoms): 3 s (5 bands, 32 irreducible k-points) and 3 s (6 bands, 65 irreducible k-points) on 4 vCPUs (AMD EPYC).", "Together these used 14 vCPU-minutes."]}}